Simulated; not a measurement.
{"material": "amorphous W₅₄Ta₃₈Ir₈", "family": "amorphous metals", "design": {"base": "W", "second": "Ta", "second_percent": 38, "third": "Ir", "third_percent": 8, "fourth": null, "fourth_percent": 0}, "nominal_atomic_percent": {"Ir": 8.0, "Ta": 38.0, "W": 54.0}, "method": "One cell of this glass, which learned potentials quenched from the melt and DFT then relaxed. One cell's values scatter about the glass's. So fast a quench leaves more disorder than a real glass has, and the composition may really crystallise or unmix. VASP then calculated the cells in r²SCAN at one k-point, without spin. A cell counts as relaxed if no force is over 0.15 eV/Å. For the moduli, our DFT code relaxed the atoms of this cell further, to a tolerance of 0.01 eV/Å, in r²SCAN at one k-point, at VASP's volume and with spin treated as in VASP. No atom moved by more than 0.03 Å. Our DFT code then relaxed the atoms again under each of six strains, at ±1%. A cell gives no moduli if an atom then moves by over 0.15 Å. One k-point is coarse for a metal, so a finer mesh could move the moduli either way. The moduli are Voigt's averages, an upper bound. Neighbours are counted within the mean of their solid-angle shells, and their means are over the atoms. The mean bond length averages each kind of bond's median. The formation energy is from the elements' crystals and molecules, whose runs had their own cutoff and k-meshes, with no correction.", "check_against_measurements": {"summary": "Against measurements on amorphous metals, this method's mean error, and its root-mean-square error in a change, were: density 3% high and 9% (31 cases); Young's modulus 9% low and 17% (58 cases, and 2 with no value). Over amorphous materials of all sorts, they were 1% high and 2% for 50 bond lengths, and 1% high and 13% for 53 coordination numbers. No formation energy or thermal conductivity was compared. Magnetisations were compared almost only for alloys rich in Fe, Co and Ni. The spins start parallel, so a dilute alloy can keep a moment here and really be no ferromagnet, as Co₄₅Y₅₅ did, with 0.12 T. Moduli for which DFT relaxed the atoms under strain, as here, weren't compared with measurements. In those that were, a learned potential proposed how the atoms shift, which relaxes them less fully, and so gives stiffer values. So this record's method is probably further below measured moduli, on average, than that comparison shows.", "properties": {"density": {"bar": "missed, with an error in a change of 9%, against a bar of 5.5% and 80% for predicting no change", "least_change_taken_as_resolved": "10%"}, "Young's modulus": {"bar": "unchecked", "least_change_taken_as_resolved": "22%"}}}, "atoms_in_the_cell": {"Ir": 8, "Ta": 38, "W": 54}, "density_g_per_cm3": 17.804, "youngs_modulus_gpa": 161.005, "mean_coordination": 12.7, "mean_bond_length_angstrom": 2.916, "formation_energy_ev_per_atom": 0.196, "bulk_modulus_gpa": 244.039, "shear_modulus_gpa": 57.914, "failures": [], "structure_from_the_learned_potential": {"cubic_cell_side_angstrom": 11.956, "positions_angstrom": {"Ir": [[1.968, 10.494, 2.389], [2.33, 6.556, 1.067], [3.469, 8.322, 10.62], [1.442, 2.476, 4.462], [8.521, 7.091, 9.096], [9.881, 0.068, 6.648], [6.564, 3.712, 3.529], [0.935, 6.97, 10.558]], "Ta": [[4.043, 2.334, 2.71], [10.851, 2.388, 1.216], [2.619, 8.098, 3.639], [11.642, 10.215, 7.392], [1.595, 8.962, 8.919], [7.467, 9.472, 9.844], [1.123, 5.887, 8.089], [4.8, 3.818, 5.32], [10.623, 8.851, 9.907], [0.873, 1.781, 11.061], [0.872, 3.298, 6.896], [4.464, 5.79, 2.901], [0.481, 4.694, 0.42], [2.841, 0.286, 0.519], [5.185, 6.557, 0.327], [3.236, 3.773, 0.316], [10.945, 7.342, 7.705], [7.353, 6.055, 2.193], [10.052, 3.357, 10.57], [3.734, 2.065, 9.622], [8.541, 1.839, 8.034], [9.035, 3.008, 3.216], [2.816, 5.629, 5.643], [5.589, 5.49, 7.521], [5.498, 0.963, 4.893], [10.404, 4.322, 7.813], [7.708, 5.089, 11.366], [4.917, 11.207, 2.189], [9.084, 8.282, 2.503], [2.044, 4.762, 3.017], [9.266, 11.906, 2.107], [2.669, 10.08, 6.571], [10.521, 5.902, 10.327], [2.853, 0.033, 4.261], [11.925, 6.854, 3.062], [7.425, 11.671, 11.951], [11.243, 1.454, 8.538], [8.245, 1.031, 4.919]], "W": [[7.176, 10.721, 3.525], [9.265, 11.266, 9.194], [11.556, 5.61, 5.562], [7.849, 4.508, 8.746], [10.469, 2.662, 5.641], [7.655, 8.385, 4.892], [5.829, 2.485, 7.703], [5.854, 3.766, 0.959], [0.924, 3.861, 9.633], [9.935, 0.813, 11.174], [5.207, 1.344, 11.895], [7.167, 11.025, 6.859], [7.733, 3.698, 6.111], [1.734, 0.486, 8.206], [11.512, 3.977, 3.313], [8.61, 7.554, 11.751], [9.82, 10.067, 0.041], [11.322, 0.811, 3.604], [9.281, 5.674, 4.104], [0.144, 11.154, 10.21], [4.422, 0.058, 7.361], [5.147, 10.296, 5.229], [10.519, 8.101, 5.093], [5.649, 8.333, 3.089], [6.183, 0.011, 9.379], [3.213, 5.665, 10.193], [0.652, 10.047, 4.672], [5.339, 4.234, 10.194], [3.233, 11.263, 9.933], [6.397, 6.037, 4.942], [1.401, 2.174, 1.91], [3.321, 4.128, 7.942], [3.563, 7.279, 7.981], [3.181, 2.01, 6.366], [0.512, 0.499, 5.941], [1.147, 9.418, 11.886], [4.836, 9.619, 8.466], [5.087, 10.231, 11.366], [6.733, 1.267, 2.425], [8.212, 2.586, 0.713], [9.91, 5.278, 1.302], [1.291, 7.824, 6.075], [5.925, 7.155, 9.859], [4.512, 7.837, 5.579], [6.864, 9.096, 0.878], [11.273, 7.585, 0.577], [6.572, 8.109, 7.303], [9.608, 10.463, 4.629], [9.069, 9.2, 7.299], [8.578, 6.296, 6.534], [11.358, 9.675, 2.422], [0.025, 11.815, 0.953], [7.121, 2.306, 10.346], [3.713, 8.89, 1.34]]}}, "structure_relaxed_by_dft": {"cubic_cell_side_angstrom": 11.96, "positions_angstrom": {"Ir": [[1.925, 10.52, 2.425], [2.32, 6.642, 0.921], [3.424, 8.24, 10.676], [1.651, 2.64, 4.461], [8.531, 7.0, 9.067], [9.939, 0.058, 6.631], [6.65, 3.6, 3.578], [0.931, 6.981, 10.515]], "Ta": [[4.095, 2.317, 2.7], [10.902, 2.39, 1.212], [2.579, 8.081, 3.631], [11.684, 10.293, 7.438], [1.588, 8.971, 8.942], [7.451, 9.417, 9.853], [1.136, 5.87, 8.068], [4.676, 3.865, 5.249], [10.584, 8.883, 9.95], [0.879, 1.747, 11.106], [0.885, 3.311, 6.87], [4.548, 5.802, 2.904], [0.521, 4.682, 0.404], [2.88, 0.264, 0.528], [5.153, 6.543, 0.312], [3.214, 3.707, 0.287], [10.981, 7.402, 7.775], [7.341, 5.903, 2.135], [10.045, 3.344, 10.581], [3.691, 2.091, 9.672], [8.538, 1.866, 7.966], [9.153, 3.046, 3.245], [2.613, 5.643, 5.583], [5.589, 5.499, 7.457], [5.538, 0.969, 4.924], [10.384, 4.389, 7.871], [7.68, 5.086, 11.336], [4.9, 11.209, 2.192], [9.033, 8.201, 2.498], [2.123, 4.811, 2.896], [9.314, 0.019, 2.145], [2.7, 10.112, 6.576], [10.555, 5.908, 10.369], [2.853, 0.098, 4.247], [11.911, 6.815, 3.086], [7.413, 11.624, 0.026], [11.241, 1.524, 8.547], [8.272, 1.088, 4.953]], "W": [[7.163, 10.751, 3.534], [9.174, 11.315, 9.198], [11.487, 5.65, 5.632], [7.819, 4.493, 8.751], [10.511, 2.668, 5.663], [7.65, 8.366, 4.866], [5.831, 2.515, 7.734], [5.845, 3.746, 0.975], [0.912, 3.805, 9.632], [9.919, 0.8, 11.199], [5.225, 1.364, 11.883], [7.19, 11.037, 6.748], [7.666, 3.748, 6.134], [1.717, 0.527, 8.306], [11.621, 3.977, 3.317], [8.627, 7.537, 11.742], [9.734, 10.027, 0.089], [11.404, 0.863, 3.665], [9.308, 5.707, 4.054], [0.071, 11.159, 10.227], [4.467, 0.025, 7.475], [5.102, 10.263, 5.2], [10.533, 8.145, 5.13], [5.614, 8.344, 3.099], [6.231, 11.953, 9.381], [3.184, 5.64, 10.231], [0.649, 10.188, 4.671], [5.316, 4.215, 10.15], [3.223, 11.207, 9.911], [6.462, 5.993, 4.881], [1.45, 2.136, 1.924], [3.342, 4.083, 7.921], [3.553, 7.251, 7.975], [3.251, 1.953, 6.404], [0.589, 0.569, 5.988], [1.159, 9.406, 11.895], [4.821, 9.56, 8.523], [5.08, 10.276, 11.367], [6.742, 1.226, 2.429], [8.22, 2.623, 0.777], [9.92, 5.272, 1.302], [1.254, 7.908, 6.064], [5.927, 7.11, 9.832], [4.5, 7.785, 5.552], [6.783, 9.012, 0.853], [11.276, 7.598, 0.587], [6.557, 8.119, 7.255], [9.575, 10.483, 4.575], [9.079, 9.223, 7.287], [8.644, 6.332, 6.504], [11.31, 9.668, 2.434], [11.943, 11.762, 0.949], [7.143, 2.293, 10.385], [3.678, 8.939, 1.342]]}}, "run_times": ["tight r²SCAN relaxation in our DFT code, 6 runs (100 atoms): 57 to 175 s each on 16 vCPUs (AMD EPYC, Intel Xeon).", "r²SCAN relaxations in our DFT code at a strain of each sign, 21 runs (100 atoms): 115 to 359 s each on 16 vCPUs (AMD EPYC, Intel Xeon)."]}